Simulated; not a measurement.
{"series": "On surfaces of HfF₄, a metal atom takes 4 Br in exchange for the surface's halide", "what_changes": "the face or the site", "about": "These values are gathered from the members' own records, and the series may have further members that aren't given here. A pair of members is compared in the methods that have both. The methods disagree on it if two put it in opposite orders, each by more than any stated margin, and it's otherwise too close to tell if one is within that margin. Signs are counted likewise. A percentage is null where the mean size is within the margin. Agreement between methods doesn't show that they're right.", "quantities": [{"quantity": "the energy to take up the last ligand from its acid, in eV", "methods_and_checks": ["A model of a step in thermal atomic layer etching. Materials and reagents are varied systematically, so this pair needn't be a known or workable etch. Each value is the energy of its equation's right side less the left, so a large positive one is a very unfavourable step. What isn't in square brackets is a gas. Each gas is the one written molecule, though some would condense or form dimers, as those of Al and Ga do strongly. Plane-wave PAW DFT, with no zero-point terms. Learned potentials proposed the structures, r²SCAN+rVV10 converged them, and any other method is a single point on those. RPBE has no dispersion term, so can put a state that dispersion binds, as it does a large adsorbed molecule, far too high. This sort missed our check against the temperatures at which chlorosilanes and TiCl₄ begin to etch fluoride powders, which tests only an order. Over 17 cases, the energy of an atom's whole removal from one flat face in r²SCAN+rVV10 put 28 of 38 like pairs (74%) in the measured order, where the mark was 75% and chance gives 50%. Those cases rest on seven slabs, and no other ligand or sort of surface was tested. With two or more ligands on the atom, one search alone can miss a far lower form. "], "members": [{"member": "HfF₄(100)", "note": "[Hf with 3 Br] + HBr → [Hf with 4 Br] + HF. With 3 Br, a ligand is mainly bonded to a neighbouring Hf atom. By a learned potential, the surface with 4 Br on its Hf atom and 4 F fewer is metastable by about 0.7 eV.", "r²SCAN+rVV10": 1.06, "HSE06-D3(BJ)": 0.89, "ωB97M-V": 1.05}, {"member": "HfF₄(100) with one added HfF₄ unit", "note": "[Hf with 3 Br] + HBr → [Hf with 4 Br] + HF. It starts from a rebuilt surface, 0.09 eV below the prepared one in r²SCAN+rVV10, in which the Hf atom has 6 F as neighbours. HSE06-D3(BJ), rev-vdW-DF2 and above all RPBE put the prepared surface below the rebuilt one, which shifts their values wherever only one side is rebuilt. With 4 Br, 1 of the surface's own F has gone to a new site, and that state's energy includes this, on which the methods can differ much. With 4 Br, a ligand is mainly bonded to a neighbouring Hf atom.", "r²SCAN+rVV10": 0.42, "HSE06-D3(BJ)": 0.24, "rev-vdW-DF2": 0.37, "ωB97M-V": 0.35}, {"member": "amorphous HfF₄", "note": "[Hf with 3 Br] + HBr → [Hf with 4 Br] + HF. By a learned potential, the surface with 4 Br on its Hf atom and 4 F fewer is metastable by about 0.7 eV. Its own record lists a doubt.", "r²SCAN+rVV10": 0.91, "HSE06-D3(BJ)": 0.72, "RPBE": 0.96, "ωB97M-V": 0.87}]}, {"quantity": "the energy for the atom to leave with its ligands, in eV", "methods_and_checks": ["A model of a step in thermal atomic layer etching. Materials and reagents are varied systematically, so this pair needn't be a known or workable etch. Each value is the energy of its equation's right side less the left, so a large positive one is a very unfavourable step. What isn't in square brackets is a gas. Each gas is the one written molecule, though some would condense or form dimers, as those of Al and Ga do strongly. Plane-wave PAW DFT, with no zero-point terms. Learned potentials proposed the structures, r²SCAN+rVV10 converged them, and any other method is a single point on those. RPBE has no dispersion term, so can put a state that dispersion binds, as it does a large adsorbed molecule, far too high. This sort missed our check against the temperatures at which chlorosilanes and TiCl₄ begin to etch fluoride powders, which tests only an order. Over 17 cases, the energy of an atom's whole removal from one flat face in r²SCAN+rVV10 put 28 of 38 like pairs (74%) in the measured order, where the mark was 75% and chance gives 50%. Those cases rest on seven slabs, and no other ligand or sort of surface was tested. With two or more ligands on the atom, one search alone can miss a far lower form. "], "members": [{"member": "HfF₄(100)", "note": "[Hf with 4 Br] → [vacancy] + HfBr₄. By a learned potential, the surface with 4 Br on its Hf atom and 4 F fewer is metastable by about 0.7 eV.", "r²SCAN+rVV10": 2.05, "HSE06-D3(BJ)": 1.85, "ωB97M-V": 2.2}, {"member": "HfF₄(100) with one added HfF₄ unit", "note": "[Hf with 4 Br] → [vacancy] + HfBr₄. It starts from a rebuilt surface, 0.09 eV below the prepared one in r²SCAN+rVV10, in which the Hf atom has 6 F as neighbours. HSE06-D3(BJ), rev-vdW-DF2 and above all RPBE put the prepared surface below the rebuilt one, which shifts their values wherever only one side is rebuilt. With 4 Br, 1 of the surface's own F has gone to a new site, and that state's energy includes this, on which the methods can differ much. With 4 Br, a ligand is mainly bonded to a neighbouring Hf atom.", "r²SCAN+rVV10": 1.61, "HSE06-D3(BJ)": 1.48, "rev-vdW-DF2": 1.04, "ωB97M-V": 1.77}, {"member": "amorphous HfF₄", "note": "[Hf with 4 Br] → [vacancy] + HfBr₄. By a learned potential, the surface with 4 Br on its Hf atom and 4 F fewer is metastable by about 0.7 eV. Its own record lists a doubt.", "r²SCAN+rVV10": 1.94, "HSE06-D3(BJ)": 1.94, "rev-vdW-DF2": 1.3, "ωB97M-V": 2.09}]}, {"quantity": "the energy of the whole removal from this site, in eV", "methods_and_checks": ["A model of a step in thermal atomic layer etching. Materials and reagents are varied systematically, so this pair needn't be a known or workable etch. Each value is the energy of its equation's right side less the left, so a large positive one is a very unfavourable step. What isn't in square brackets is a gas. Each gas is the one written molecule, though some would condense or form dimers, as those of Al and Ga do strongly. Plane-wave PAW DFT, with no zero-point terms. Learned potentials proposed the structures, r²SCAN+rVV10 converged them, and any other method is a single point on those. RPBE has no dispersion term, so can put a state that dispersion binds, as it does a large adsorbed molecule, far too high. This sort missed our check against the temperatures at which chlorosilanes and TiCl₄ begin to etch fluoride powders, which tests only an order. Over 17 cases, the energy of an atom's whole removal from one flat face in r²SCAN+rVV10 put 28 of 38 like pairs (74%) in the measured order, where the mark was 75% and chance gives 50%. Those cases rest on seven slabs, and no other ligand or sort of surface was tested. With two or more ligands on the atom, one search alone can miss a far lower form. "], "members": [{"member": "HfF₄(100)", "note": "[surface] + 4 HBr → [vacancy] + HfBr₄ + 4 HF.", "r²SCAN+rVV10": 4.4, "HSE06-D3(BJ)": 3.64, "rev-vdW-DF2": 3.56, "RPBE": 1.74, "ωB97M-V": 4.45}, {"member": "HfF₄(100) with one added HfF₄ unit", "note": "[surface] + 4 HBr → [vacancy] + HfBr₄ + 4 HF. It starts from a rebuilt surface, 0.09 eV below the prepared one in r²SCAN+rVV10, in which the Hf atom has 6 F as neighbours. HSE06-D3(BJ), rev-vdW-DF2 and above all RPBE put the prepared surface below the rebuilt one, which shifts their values wherever only one side is rebuilt.", "r²SCAN+rVV10": 2.97, "HSE06-D3(BJ)": 2.02, "rev-vdW-DF2": 2.14, "ωB97M-V": 3.04}, {"member": "amorphous HfF₄", "note": "[surface] + 4 HBr → [vacancy] + HfBr₄ + 4 HF. Its own record lists a doubt.", "r²SCAN+rVV10": 3.75, "HSE06-D3(BJ)": 3.13, "rev-vdW-DF2": 3.1, "RPBE": 1.64, "ωB97M-V": 3.82}]}, {"quantity": "the energy to take up the last ligand from another reagent, in eV", "methods_and_checks": ["A model of a step in thermal atomic layer etching. Materials and reagents are varied systematically, so this pair needn't be a known or workable etch. Each value is the energy of its equation's right side less the left, so a large positive one is a very unfavourable step. What isn't in square brackets is a gas. Each gas is the one written molecule, though some would condense or form dimers, as those of Al and Ga do strongly. Plane-wave PAW DFT, with no zero-point terms. Learned potentials proposed the structures, r²SCAN+rVV10 converged them, and any other method is a single point on those. RPBE has no dispersion term, so can put a state that dispersion binds, as it does a large adsorbed molecule, far too high. This sort missed our check against the temperatures at which chlorosilanes and TiCl₄ begin to etch fluoride powders, which tests only an order. Over 17 cases, the energy of an atom's whole removal from one flat face in r²SCAN+rVV10 put 28 of 38 like pairs (74%) in the measured order, where the mark was 75% and chance gives 50%. Those cases rest on seven slabs, and no other ligand or sort of surface was tested. With two or more ligands on the atom, one search alone can miss a far lower form. "], "members": [{"member": "HfF₄(100)", "note": "[Hf with 3 Br] + SiBr₄ → [Hf with 4 Br] + SiFBr₃. With 3 Br, a ligand is mainly bonded to a neighbouring Hf atom. By a learned potential, the surface with 4 Br on its Hf atom and 4 F fewer is metastable by about 0.7 eV.", "r²SCAN+rVV10": 0.51, "RPBE": 0.8, "ωB97M-V": 0.51}, {"member": "HfF₄(100) with one added HfF₄ unit", "note": "[Hf with 3 Br] + SiBr₄ → [Hf with 4 Br] + SiFBr₃. It starts from a rebuilt surface, 0.09 eV below the prepared one in r²SCAN+rVV10, in which the Hf atom has 6 F as neighbours. HSE06-D3(BJ), rev-vdW-DF2 and above all RPBE put the prepared surface below the rebuilt one, which shifts their values wherever only one side is rebuilt. With 4 Br, 1 of the surface's own F has gone to a new site, and that state's energy includes this, on which the methods can differ much. With 4 Br, a ligand is mainly bonded to a neighbouring Hf atom.", "r²SCAN+rVV10": -0.13, "HSE06-D3(BJ)": -0.16, "rev-vdW-DF2": -0.11, "RPBE": 0.01}, {"member": "amorphous HfF₄", "note": "[Hf with 3 Br] + SiBr₄ → [Hf with 4 Br] + SiFBr₃. By a learned potential, the surface with 4 Br on its Hf atom and 4 F fewer is metastable by about 0.7 eV. Its own record lists a doubt.", "r²SCAN+rVV10": 0.36, "HSE06-D3(BJ)": 0.31, "rev-vdW-DF2": 0.35, "RPBE": 0.5, "ωB97M-V": 0.34}]}, {"quantity": "the energy of the whole removal from this site by that reagent, in eV", "methods_and_checks": ["A model of a step in thermal atomic layer etching. Materials and reagents are varied systematically, so this pair needn't be a known or workable etch. Each value is the energy of its equation's right side less the left, so a large positive one is a very unfavourable step. What isn't in square brackets is a gas. Each gas is the one written molecule, though some would condense or form dimers, as those of Al and Ga do strongly. Plane-wave PAW DFT, with no zero-point terms. Learned potentials proposed the structures, r²SCAN+rVV10 converged them, and any other method is a single point on those. RPBE has no dispersion term, so can put a state that dispersion binds, as it does a large adsorbed molecule, far too high. This sort missed our check against the temperatures at which chlorosilanes and TiCl₄ begin to etch fluoride powders, which tests only an order. Over 17 cases, the energy of an atom's whole removal from one flat face in r²SCAN+rVV10 put 28 of 38 like pairs (74%) in the measured order, where the mark was 75% and chance gives 50%. Those cases rest on seven slabs, and no other ligand or sort of surface was tested. With two or more ligands on the atom, one search alone can miss a far lower form. "], "members": [{"member": "HfF₄(100)", "note": "[surface] + 4 SiBr₄ → [vacancy] + HfBr₄ + 4 SiFBr₃.", "r²SCAN+rVV10": 2.21, "HSE06-D3(BJ)": 2.02, "rev-vdW-DF2": 1.64, "RPBE": -0.09, "ωB97M-V": 2.31}, {"member": "HfF₄(100) with one added HfF₄ unit", "note": "[surface] + 4 SiBr₄ → [vacancy] + HfBr₄ + 4 SiFBr₃. It starts from a rebuilt surface, 0.09 eV below the prepared one in r²SCAN+rVV10, in which the Hf atom has 6 F as neighbours. HSE06-D3(BJ), rev-vdW-DF2 and above all RPBE put the prepared surface below the rebuilt one, which shifts their values wherever only one side is rebuilt.", "r²SCAN+rVV10": 0.77, "HSE06-D3(BJ)": 0.4, "ωB97M-V": 0.9}, {"member": "amorphous HfF₄", "note": "[surface] + 4 SiBr₄ → [vacancy] + HfBr₄ + 4 SiFBr₃. Its own record lists a doubt.", "r²SCAN+rVV10": 1.56, "HSE06-D3(BJ)": 1.52, "rev-vdW-DF2": 1.18}]}]}